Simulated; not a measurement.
{"formula": "HfTiZn2", "space_group": "P4/mmm", "property": "Bader charges", "method": {"name": "r²SCAN, with Bader's analysis of the density", "program": "our DFT code", "known_error": "In our tests on over 100 crystals, our DFT code's and VASP's mean charges of an element differed by 0.01 e in the median, and by about 0.3 e at most, in perchlorates, where our DFT code's match a calculation with all the electrons."}, "notes": ["A Bader charge is not an oxidation state: in a salt it's usually smaller, and in an alloy it also counts how the atoms share the space.", "Our own script averages the atoms' charges, and gives any maximum of the density on a bond between two like atoms of a non-metal or metalloid to those atoms.", "Electrons between the atoms, as in an electride, count as an atom's unless the density has a maximum there.", "The values leave out spin–orbit coupling.", "The remaining notes are on the crystal's structure and ground state.", "A non-collinear magnetic order, of which none was calculated, may be lower.", "r²SCAN can give a metal moments that are too large, or that the real one lacks, and can choose the wrong order."], "structure": {"cell": {"a": 4.162, "c": 3.85}, "sites": [["Hf", "1a", 0, 0, 0], ["Ti", "1c", 0.5, 0.5, 0], ["Zn", "2e", 0, 0.5, 0.5]], "relaxed_in": "r²SCAN", "starting_structure": "a calculated one from the Alexandria database"}, "values": {"mean_charges_e": {"Hf": 1.07, "Ti": 0.98, "Zn": -1.02}, "mean_basin_volumes_Å3": {"Hf": 16.3, "Ti": 12.6, "Zn": 18.9}}, "ground_state": {"method": "r²SCAN", "program": "our DFT code", "energy_above_hull_meV_per_atom": 34, "magnetic_order": "antiferromagnetic"}, "run_times": {"this_property": ["Our DFT code, r²SCAN single point with Bader charges (8 atoms, 1,536 k-points, spin-polarised): 45 s on 16 vCPUs (Intel Xeon)."]}}